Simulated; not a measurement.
{"formula": "CrAgAu6", "space_group": "P4/mmm", "property": "relaxed structure and formation energy", "method": {"name": "r²SCAN", "program": "dft", "known_error": "On magnetic metals in our tests, it missed measured formation enthalpies by 0.08 eV per atom and volumes by 2% on average. Its competing phases and elements may have used any of our builds. Put on one zero, their energies agreed within 0.13 meV per atom in nine of ten, but about one magnetic run in fifty ended in another state."}, "notes": ["A learned potential took the relaxation's first steps, and DFT finished it. No distortion of lower symmetry was looked for, except any that an order of spins or orbitals brings, so the crystal may be unstable against one.", "The values with spin–orbit coupling rest on a further run, with no atom moved and the spins started along c. All the others leave it out.", "The hull is built from a list of measured and predicted phases of these elements, in the same method. Most of those were relaxed by a learned potential and then loosely by DFT, which in a few left the potential's cell as it was.", "In our tests the cohesive energies of 22 transition metals missed by 0.4 eV per atom on average, and a compound carries its elements' errors in proportion.", "The states at the Fermi level are averaged over about 0.1 eV.", "A label such as Au1 counts that element's sites, in the structure's order.", "The formation energy is relative to antiferromagnetic bcc Cr, fcc Ag and fcc Au.", "Our list of phases has no other structure of this formula, so none was compared.", "r²SCAN puts the magnetic metals Cr, Fe and Co too low in energy beside many of their compounds, so one that has been made can seem unstable, most of all where that element is among its competing phases. In our tests, the formation energies of CoSb, Co₂P, Zr₂Co, HfCo₂, FeGe, FeSi and Cr₃Si lay about 0.1 to 0.2 eV per atom above measured ones, but those of Pt's alloys with Cr or Fe (CrPt₃, FePt, FePt₃ and Fe₃Pt) lay about as far below.", "r²SCAN can give a metal moments that are too large, or that the real one lacks, and can choose the wrong order."], "values": {"formation_energy_eV_per_atom": -0.064, "energy_above_hull_meV_per_atom": 12, "cohesive_energy_eV_per_atom": 3.43, "band_gap_eV": 0.0, "states_at_fermi_level_per_eV_per_atom": 0.28, "unenhanced_sommerfeld_coefficient_mJ_per_K2_per_mol_of_atoms": 0.65, "density_g_per_cm3": 16.15, "volume_Å3_per_atom": 17.25, "magnetic_order": "ferromagnetic", "kind_of_order_is_decided_in_this_method": true, "net_moment_μB_per_formula_unit": 4.52, "formation_energy_with_spin_orbit_eV_per_atom": -0.068, "band_gap_with_spin_orbit_eV": 0.0, "states_at_fermi_level_with_spin_orbit_per_eV_per_atom": 0.29, "dimensions_of_bonding": 3, "is_polar": false, "nearest_neighbours_Å": {"Au–Au": 2.87, "Cr–Au": 2.87, "Ag–Au": 2.91}, "neighbours": {"Cr": "12 Au (8 at 2.87 and 4 at 2.91 Å) [cuboctahedron]", "Ag": "12 Au (4 at 2.91 and 8 at 2.92 Å) [cuboctahedron]", "Au1": "8 Au at 2.87 Å and 4 Cr at 2.91 Å [cuboctahedron]", "Au2": "4 Ag at 2.91 Å and 8 Au at 2.92 Å [cuboctahedron]", "Au3": "2 Cr at 2.87 Å, 8 Au (2 at 2.87, 4 at 2.91 and 2 at 2.92 Å) and 2 Ag at 2.92 Å [cuboctahedron]"}, "lowest_mixture_of_other_formulas": [{"formula": "AgAu3", "space_group": "Pm-3m", "share_of_atoms": 0.5, "formation_energy_eV_per_atom": -0.06, "structure_is_from": "the Materials Project"}, {"formula": "CrAu4", "space_group": "I4/m", "share_of_atoms": 0.417, "formation_energy_eV_per_atom": -0.08, "structure_is_from": "the Materials Project"}, {"formula": "CrAu", "space_group": "P4/mmm", "share_of_atoms": 0.083, "formation_energy_eV_per_atom": -0.147, "structure_is_by_analogy": true}], "energy_above_that_mixture_meV_per_atom": 12}, "structure": {"cell": {"a": 4.112, "c": 8.158}, "sites": [["Cr", "1a", 0, 0, 0], ["Ag", "1b", 0, 0, 0.5], ["Au", "1c", 0.5, 0.5, 0], ["Au", "1d", 0.5, 0.5, 0.5], ["Au", "4i", 0, 0.5, 0.246]], "relaxed_in": "r²SCAN", "before_relaxation": {"source": "a calculated one from the Alexandria database", "space_group": "P4/mmm", "cell": {"a": 4.14, "c": 8.254}, "sites": [["Cr", "1a", 0, 0, 0], ["Ag", "1b", 0, 0, 0.5], ["Au", "1c", 0.5, 0.5, 0], ["Au", "1d", 0.5, 0.5, 0.5], ["Au", "4i", 0, 0.5, 0.2448]]}}, "notes_on_the_results": {"notes": ["Its electrons could fill whole bands, but these overlap the next by at least 1.86 eV."]}, "run_times": {"relaxation_and_ground_state": ["The learned potential PET-OMat, first guess at the structure, which DFT may not use (8 atoms): 10 s on 4 vCPUs (AMD EPYC).", "r²SCAN single point, 6 runs (8 atoms, spin-polarised): from 9 s (384 k-points, light settings) to 27 s (648 k-points) on 4 vCPUs (AMD EPYC), summing to 90 s.", "r²SCAN single point, 8 runs (spin-polarised): from 7 s (16 atoms, 196 k-points, light settings) to 42 s (32 atoms, 162 k-points) on 16 vCPUs (AMD EPYC), summing to 2.5 min.", "r²SCAN relaxation, 5 runs (spin-polarised): from 13 s (8 atoms, 294 k-points, 6 steps) to 78 s (32 atoms, 162 k-points, 4 steps) on 16 vCPUs (AMD EPYC), summing to 2.9 min.", "r²SCAN single point with band energies (8 atoms, 648 k-points, bands at 160 k-points, spin-polarised): 19 s on 16 vCPUs (AMD EPYC).", "r²SCAN single point with density of states (8 atoms, 128 k-points, 1,024-point k-mesh for the density of states, spin-polarised): 11 s on 16 vCPUs (AMD EPYC).", "r²SCAN+SOC single point with density of states (8 atoms, 128 k-points, 1,024-point k-mesh for the density of states): 37 s on 16 vCPUs (AMD EPYC).", "Together these used 1.9 vCPU-hours."]}}